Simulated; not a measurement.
{"formula": "CsAu", "space_group": "Pm-3m", "property": "an insulator's quasiparticle gap, with spin–orbit coupling", "method": {"name": "G₀W₀ with spin–orbit coupling, starting from the crystal as relaxed in r²SCAN", "program": "dft", "run_in": "G₀W₀ with spin–orbit coupling", "as_run": ["G₀W₀ from r²SCAN, by the DFT code, on the structure that r²SCAN relaxed in the DFT code, with the screening's full dependence on frequency and without phonons. Each band edge is then moved as spin–orbit coupling moves it in r²SCAN."], "by_quantity": ["band gap, least direct gap: G₀W₀ from r²SCAN, plus r²SCAN's shift by spin–orbit coupling"], "in_general": "One step of many-body perturbation theory corrects the band edges, usually r²SCAN's. With elements beyond Ni, each then moves as spin–orbit coupling moves it in r²SCAN. Excitons and phonons are left out. On 23 heavy-atom crystals it missed measured gaps by 0.2 eV on average and 0.9 at worst, mostly too wide. Beyond those, CsF's was 0.8 too narrow. Copper's filled d levels make gaps about 1 eV too narrow, probably partly because our basis is incomplete. The DFT code calculates the quasiparticle levels, and r²SCAN's with and without the coupling. Our own scripts extrapolate the first in plane waves and k-points, interpolate them onto the crystal's denser bands, and add the coupling's effect.", "caveats": ["No parameter was fitted to measurement, but r²SCAN is G₀W₀'s usual start here because it came nearest to measured gaps in tests, which may have included this crystal."]}, "notes": ["G₀W₀ from r²SCAN, by the DFT code, on the structure that r²SCAN relaxed in the DFT code, with the screening's full dependence on frequency and without phonons. Each band edge is then moved as spin–orbit coupling moves it in r²SCAN."], "structure": {"cell": {"a": 4.274}, "sites": [["Cs", "1a", 0, 0, 0], ["Au", "1b", 0.5, 0.5, 0.5]], "relaxed_in": "r²SCAN", "starting_structure": "a measured one from the Crystallography Open Database"}, "values": {"band_gap_by_G₀W₀_plus_r²SCAN's_shift_by_spin–orbit_coupling_in_eV": 2.39, "least_direct_gap_by_G₀W₀_plus_r²SCAN's_shift_by_spin–orbit_coupling_in_eV": 2.69, "excess_of_the_least_direct_gap_over_the_band_gap_by_G₀W₀_plus_r²SCAN's_shift_by_spin–orbit_coupling_in_eV": 0.3}, "notes_on_the_results": {"notes": ["Band gap in G₀W₀, with spin–orbit coupling: 2.39 eV, indirect, from R to X. The least direct gap is 2.69 eV, at R. Without the coupling the band gap is 2.43 eV. The steps and the error that follow are of that gap.", "In r²SCAN, G₀W₀'s two edge states lie 1.32 eV apart. With bare exact exchange in place of r²SCAN's exchange and correlation they would lie 4.8 eV apart, so screening takes back 2.4 eV. The quasiparticles' weights Z are 0.79 at the top and 0.81 at the bottom.", "Convergence: 256 k-points, with the screening and the empty bands cut off at 100 eV, give an unconverged 2.22 eV. Extrapolating the mesh, from 128 and 256 points, changes that by +0.01 eV. Extrapolating the basis, by runs with harder PAW files and cutoffs of up to 400 eV on a coarser mesh, and by a remainder that is fitted to higher cutoffs in small cells, changes it by +0.20 eV. The numerical error is about ±0.06 eV, mostly from the basis."], "on_the_method": {"caveats": ["The numerical error is about ±0.06 eV, mostly from the basis."], "uncertainty_of_the_calculation": {"band gap": "0.06 eV"}}}, "run_times": {"this_calculation": ["G₀W₀@r²SCAN quasiparticle energies with their ground state, 6 runs (2 atoms): from 3 s (2×2×2 k-mesh, 191 bands, 100 eV screening cutoff) to 3.1 min (2×2×2 k-mesh, 1,433 bands, 400 eV screening cutoff) on 4 vCPUs (AMD EPYC), summing to 5.8 min.", "r²SCAN single point with band energies (2 atoms, 108 k-points, bands at 19 k-points): 2 s on 4 vCPUs (AMD EPYC).", "r²SCAN+SOC single point with band energies (2 atoms, 108 k-points, with a search for the band edges over many further k-points): 10 s on 4 vCPUs (AMD EPYC).", "Together these used 24 vCPU-minutes."]}}